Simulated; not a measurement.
{"formula": "Mg2Ag4Ga5", "space_group": "Immm", "property": "optical response and colour of a metal", "method": {"name": "r²SCAN", "program": "dft", "known_error": "In our tests on 21 metals, its reflectance near 633 nm missed the measured one by 4 percentage points in the median, but by 19 to 28 in copper, TiN and AuAl₂, and in an earlier test by 38 in VN."}, "notes": ["The spectrum is that of independent particles, without local fields or spin–orbit coupling. The free electrons' damping isn't calculated, but taken as 0.1 eV. The transitions between bands are smeared by 0.1 eV, and their lifetimes, which would smooth peaks and dips, are left out.", "A reflectance is a flat surface's at normal incidence, and the colour is that of its mirror reflection in daylight. They and ε are means over polarisations. The film is free-standing and has that mean ε, and the sunlight is AM1.5G. The sphere is far smaller than the wavelength, and a value for a range is a mean over photon energy. The dip is the lowest clear local minimum from 390 to 750 nm, and its place is only rough.", "r²SCAN puts the filled d bands of Ag too high, so any transitions from them begin too low, in a true metal by some tenths of an eV.", "The lowest plasmon is taken as the first energy at which ε₁ rises through zero with an ε₂ under 2, or under 5 if that zero is sharp. The strongest peak of energy loss can lie far higher. Over 8 eV ε₁ often grazes zero, so the plasmon can be many eV wide, and another zero could have counted. Its energy hasn't been tested against measurement."], "values": {"unscreened_plasma_energy_of_free_electrons_eV": 5.86, "least_unscreened_plasma_energy_over_polarisations_eV": 5.3, "polarisation_of_plasmon_and_onset": "along a", "lowest_plasmon_eV": 11.91, "interband_onset_eV": null, "reflectance_percent": {"450 nm": 75, "550 nm": 76, "633 nm": 74, "650 nm": 73}, "permittivity_at_633_nm": {"ε1": -21, "ε2": 34}, "dip_in_reflectance": {"wavelength_nm": 720, "reflectance_percent": 71}, "interband_ε2": {"0.5 eV": 87, "0.75 eV": 71, "1 eV": 63, "1.25 eV": 41, "1.5 eV": 35, "2 eV": 31, "3 eV": 11, "5 eV": 2.9}, "plasmonic_quality_−ε1/ε2_at_633_nm": 0.61, "colour_CIELAB": {"L*": 90, "a*": -1, "b*": 0, "C*": 1}, "sunlight_absorbed_by_an_opaque_piece_percent": 25, "daylight_through_a_10_nm_film_percent": 14, "width_of_hyperbolic_range_eV": 0.0, "absorption_of_a_small_sphere_in_water_um2_per_um3": {"400 to 700 nm": 9.2, "700 to 1350 nm": 2.9}, "mean_interband_ε2_from_800_to_2500_nm": 58}, "structure": {"cell": {"a": 5.181, "b": 8.553, "c": 8.969}, "sites": [["Mg", "4i", 0, 0, 0.195], ["Ag", "8l", 0, 0.3248, 0.2635], ["Ga", "2b", 0, 0.5, 0.5], ["Ga", "8n", 0.2532, 0.3403, 0]], "relaxed_in": "r²SCAN", "starting_structure": "a calculated one from the Alexandria database"}, "ground_state": {"method": "r²SCAN", "program": "dft", "energy_above_hull_meV_per_atom": 53, "magnetic_order": "none"}, "notes_on_the_results": {"notes": ["The free electrons' plasma energy is 5.86 eV (6.7 along a, 5.3 along b and 5.5 along c). The plasmon is given for light polarised along a, where the crystal conducts best. With the transitions between bands, the lowest plasmon lies at 11.91 eV, where that polarisation's ε₁ rises through zero and ε₂, with the free electrons' part, is 0.87.", "For light polarised along a, the ε₂ of the transitions between bands is already over 1 at 0.3 eV, the lowest energy that is looked at, so no onset is given. A clear window, in which it stays under 1 just above the plasmon, is looked for only where the plasmon lies under 5 eV.", "At 633 nm, depending on the polarisation, it reflects 76% along a, 75% along b and 71% along c, a contrast of 5 points.", "The absorption of a small sphere of it in water has no strong, clear peak between 0.5 and 5 eV, but rises to 176 μm² per μm³ by 5 eV. The sphere's plasmon needs ε₁ near −3.5 and a small ε₂."]}, "run_times": {"this_property": ["r²SCAN single point with independent-particle optics (11 atoms, 320 k-points, 80-point k-mesh for the optics, 142 bands, k·p interpolation between the k-points): 1.8 min on 4 vCPUs (AMD EPYC)."]}}